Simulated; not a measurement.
{"formula": "CsNbN2", "space_group": "Fd-3m", "property": "infrared spectrum", "method": {"name": "r²SCAN, from the harmonic vibrations at Γ and the Born charges", "program": "dft", "known_error": "In our tests of r²SCAN on 200 measured infrared and Raman lines of 41 crystals, half of the frequencies were within 1.6% and nine in ten within 7%, soft ones worst, but no intensity was compared with a measurement."}, "notes": ["Only a few kinds of bond are examined in naming a mode's motion, so it may also stretch others.", "The lines are at their harmonic, transverse frequencies, and a negative one is imaginary. Stability away from Γ wasn't calculated. Intensities are areas, averaged over directions and for a mole of the formula as it's written. A relative one has the largest as 100, and is null where symmetry forbids the line. Only the main shares of the kinetic energy are given.", "The remaining notes are on the crystal's structure and ground state.", "A real form can lie above another if it is made at high pressure or temperature. DFT can also misrank two forms, as r²SCAN puts rutile above anatase, and hcp Co above bcc.", "The gap in r²SCAN is typically 20 to 30% too narrow, by our tests."], "caution": "Some of these results are doubtful; see the notes after them.", "structure": {"origin_choice": 2, "cell": {"a": 8.894}, "sites": [["Cs", "8a", 0.125, 0.125, 0.125], ["Nb", "8b", 0.375, 0.375, 0.375], ["N", "16d", 0.5, 0.5, 0.5]], "relaxed_in": "r²SCAN", "starting_structure": "a calculated one from the Materials Project"}, "values": {"infrared_active_lines": 3, "strongest_line_cm-1": null, "as_calculated_for_the_unstable_structure": {"strongest_line_cm-1": 653, "its_intensity_km_per_mol": 15064, "total_intensity_km_per_mol": 15421, "highest_polar_longitudinal_frequency_cm-1": 933, "lines": [{"frequency_cm-1": -103, "symmetry": "T2u", "relative_intensity": null, "raman_active": false, "kinetic_energy": "N 100%"}, {"frequency_cm-1": 45, "symmetry": "T1u", "relative_intensity": 0, "raman_active": false, "kinetic_energy": "Cs 47%, Nb 36%, N 16%"}, {"frequency_cm-1": 67, "symmetry": "T2g", "relative_intensity": null, "raman_active": true, "kinetic_energy": "Cs 100%"}, {"frequency_cm-1": 328, "symmetry": "T1u", "relative_intensity": 2, "raman_active": false, "kinetic_energy": "N 82%, Nb 18%"}, {"frequency_cm-1": 332, "symmetry": "Eu", "relative_intensity": null, "raman_active": false, "kinetic_energy": "N 100%"}, {"frequency_cm-1": 359, "symmetry": "T2g", "relative_intensity": null, "raman_active": true, "kinetic_energy": "Nb 100%"}, {"frequency_cm-1": 653, "symmetry": "T1u", "relative_intensity": 100, "raman_active": false, "kinetic_energy": "N 91%", "motion": "stretches Nb–N"}, {"frequency_cm-1": 1078, "symmetry": "A2u", "relative_intensity": null, "raman_active": false, "kinetic_energy": "N 100%", "motion": "stretches Nb–N"}]}}, "ground_state": {"method": "r²SCAN", "program": "dft", "energy_above_hull_meV_per_atom": 9, "magnetic_order": "none"}, "notes_on_the_results": {"notes": ["By symmetry, the optical modes are 2T2g, seen in Raman spectra alone; 3T1u, seen in infrared spectra alone; and A2u + Eu + T2u, seen in neither.", "No line or strength counts as a value, since the structure is unstable.", "The Born charges, as means over directions and each element's atoms, are 1.34 for Cs, 6.83 for Nb and −4.09 for N. A line's dipole needn't follow from the mean Born charges, since their principal values run from −9.85 to −1.21 for N. A flat surface's strongest phonon polariton, at which the permittivity is −1, lies at 901 cm⁻¹.", "An imaginary frequency means that in r²SCAN the crystal would distort along that vibration. Moving the atoms along the vibration at 103i cm⁻¹ would lower the space group to I-42d, R32 or Ima2, or further, depending on how its components are combined.", "The remaining notes are on the crystal's structure and ground state.", "The crystal lies 9 meV per atom above another structure of this formula, one from the Materials Project in space group Pbca."]}, "run_times": {"this_property": ["r²SCAN DFPT Γ-point phonons, permittivity and Born charges with their ground state (8 atoms, 5×5×5 k-mesh, further k-points of its own for the field's response): 50 s on 4 vCPUs (Intel Xeon 6975P-C)."]}}